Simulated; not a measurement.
{"material": "amorphous Si₀.₆Zr₀.₄O₁.₇₁N₀.₁₉ on 4H-SiC", "family": "amorphous insulators on GaN and silicon carbide", "design": {"channel": "4H-SiC", "host": "Si", "guest": "Zr", "share": 0.4, "nitrogen": 0.1}, "what": "one cell of amorphous Si₀.₆Zr₀.₄O₁.₇₁N₀.₁₉", "formula": "Zr15N8O64Si23", "method": "Quenched from the melt with the learned potential PET-MAD, which also gave the vibrations, and relaxed with its cell in r²SCAN (our DFT code). The gap with vibrations is from one snapshot, so its difference from the gap at rest is noisy. A gap is at Γ. It passes over one filled level for every 20 anions, and up to as many empty ones that are spread over fewer than ten atoms. The optical permittivity is from r²SCAN in VASP.", "check_against_measurements": {"summary": "Barriers for holes were compared with 18 photoemission values from three groups, mostly of simple oxides on GaN. A change of insulator within one group's values was 0.63 eV off, against 1.03 eV for predicting no change, but among the metal oxides alone it was hardly better than predicting no change. Barriers for electrons failed the same check (1.6 eV off, no better than no change), and oxynitrides, the interface's own dipole and the other properties are unchecked.", "properties": {"barrier for holes": {"bar": "missed, with an error in a change of 0.63 eV, where 0.5 was allowed and predicting no change gives 1.03", "least_change_taken_as_resolved": "0.65 eV"}}, "failed": {"barrier for electrons": "an error in a change of 1.63 eV, against a bar of 0.50 and 1.60 for predicting no change"}}, "known_limit": "Against 12 measured cases on GaN and SiC, ten of this method's conduction edges were within about 0.8 eV, as often high as low. MgO's was about 3 eV too low, and that of an oxide of Al and Ti 1.5 eV too high. So a change in the barrier for electrons between insulators was no better than predicting none.", "caveats": ["By our own rule, a cell is partly crystallised if its cations' strongest Bragg peak is over half a perfect crystal's. Glassy ones have 0.15 to 0.4 of it, and some lie between.", "The hybrid's gaps of these glasses can miss those of real films by about 2 eV either way. Silica's is 9.9 eV against a measured 8.9 (Afanas'ev and Stesmans, 2000), and MgO's barriers on GaN are 2.3 eV for holes and 0.1 for electrons, against a measured 1.2 and 2.8 (Supardan and colleagues, 2019)."], "quench_ps": 13.8, "partly_crystallised": false, "density_g_cm3": 3.487, "optical_permittivity_zz": 3.131, "gap_ev": {"r2scan": 4.097, "hse06": 5.135, "dielectric_dependent_pbe0": 6.554, "dielectric_dependent_pbe0_with_vibrations": 6.713}, "cations": {"Si": {"anions_around": 4.0, "median_bond_angstrom": 1.628}, "Zr": {"anions_around": 5.867, "median_bond_angstrom": 2.112}}, "largest_force_left_ev_angstrom": 0.064, "structure_from_learned_potential": {"lattice_angstrom": [[11.448, 0.0, 0.0], [0.0, 11.448, 0.0], [0.0, 0.0, 11.448]], "sites_fractional": [["O", 0.5902, 0.9485, 0.2835], ["Si", 0.11, 0.0257, 0.0344], ["O", 0.6007, 0.1802, 0.5649], ["N", 0.3027, 0.8316, 0.419], ["Si", 0.9068, 0.0457, 0.3317], ["O", 0.1128, 0.9068, 0.9581], ["Si", 0.4991, 0.4694, 0.1848], ["O", 0.2357, 0.0659, 0.3649], ["O", 0.7608, 0.711, 0.4836], ["Zr", 0.8963, 0.769, 0.3436], ["O", 0.8879, 0.7933, 0.7032], ["Zr", 0.3759, 0.7084, 0.2975], ["O", 0.9892, 0.596, 0.7484], ["Zr", 0.3205, 0.3828, 0.7555], ["O", 0.7682, 0.4694, 0.5795], ["O", 0.2081, 0.117, 0.9929], ["O", 0.9989, 0.2113, 0.5566], ["Zr", 0.5814, 0.0044, 0.9353], ["Si", 0.4727, 0.1923, 0.1174], ["O", 0.9825, 0.7674, 0.5048], ["O", 0.4494, 0.4454, 0.6521], ["Si", 0.7562, 0.3932, 0.4597], ["Si", 0.9885, 0.7385, 0.7955], ["O", 0.5795, 0.8151, 0.9094], ["Zr", 0.739, 0.74, 0.883], ["O", 0.4644, 0.1676, 0.9772], ["N", 0.4105, 0.2861, 0.4721], ["O", 0.2208, 0.2467, 0.5952], ["Si", 0.5498, 0.2476, 0.4523], ["Si", 0.0596, 0.4764, 0.7992], ["O", 0.1539, 0.942, 0.5443], ["O", 0.4642, 0.9425, 0.0523], ["O", 0.0013, 0.3005, 0.105], ["O", 0.9667, 0.6227, 0.2868], ["O", 0.98, 0.5323, 0.4963], ["Zr", 0.8729, 0.6271, 0.5992], ["O", 0.5218, 0.7505, 0.1817], ["Zr", 0.9919, 0.9198, 0.604], ["O", 0.1512, 0.0128, 0.1697], ["Si", 0.6138, 0.8107, 0.2684], ["O", 0.3631, 0.8075, 0.6615], ["Si", 0.7131, 0.3002, 0.8992], ["Zr", 0.4738, 0.9441, 0.6631], ["N", 0.6563, 0.314, 0.7618], ["O", 0.7154, 0.6327, 0.0147], ["O", 0.181, 0.2394, 0.2286], ["N", 0.6475, 0.4063, 0.9799], ["Zr", 0.8654, 0.0675, 0.8841], ["Si", 0.272, 0.9714, 0.4608], ["O", 0.5872, 0.1697, 0.344], ["O", 0.9791, 0.1633, 0.2965], ["O", 0.4109, 0.3828, 0.8999], ["O", 0.6163, 0.0568, 0.7467], ["Si", 0.6601, 0.1807, 0.6925], ["O", 0.9758, 0.0727, 0.0128], ["O", 0.3046, 0.7367, 0.1508], ["O", 0.5996, 0.1223, 0.133], ["O", 0.9827, 0.0484, 0.7456], ["O", 0.5642, 0.5997, 0.549], ["O", 0.7835, 0.0678, 0.2628], ["N", 0.8861, 0.0277, 0.4813], ["O", 0.556, 0.7541, 0.3889], ["O", 0.7114, 0.1578, 0.929], ["Si", 0.0454, 0.2741, 0.2376], ["O", 0.6131, 0.3794, 0.4412], ["O", 0.5995, 0.8332, 0.6019], ["Si", 0.9577, 0.5011, 0.3597], ["Zr", 0.2389, 0.7493, 0.5682], ["Si", 0.7173, 0.5046, 0.0739], ["N", 0.3716, 0.0447, 0.5474], ["O", 0.4644, 0.5359, 0.0589], ["O", 0.2085, 0.262, 0.8234], ["O", 0.438, 0.9891, 0.8291], ["O", 0.0354, 0.3943, 0.3116], ["O", 0.8581, 0.3105, 0.92], ["Si", 0.5133, 0.4693, 0.9421], ["Zr", 0.0868, 0.2052, 0.7027], ["Si", 0.8695, 0.1629, 0.5435], ["Zr", 0.618, 0.4943, 0.6977], ["O", 0.7991, 0.2594, 0.4658], ["O", 0.5399, 0.5631, 0.8405], ["O", 0.8018, 0.1572, 0.6719], ["O", 0.6407, 0.4952, 0.193], ["N", 0.4291, 0.5274, 0.2986], ["O", 0.4013, 0.2107, 0.7102], ["O", 0.9199, 0.7392, 0.9159], ["O", 0.739, 0.6267, 0.7381], ["O", 0.748, 0.7813, 0.2525], ["Si", 0.9387, 0.3858, 0.0135], ["Si", 0.1938, 0.8795, 0.8422], ["Si", 0.2368, 0.1095, 0.2317], ["Zr", 0.4216, 0.7847, 0.0202], ["O", 0.0134, 0.3615, 0.7344], ["O", 0.2222, 0.008, 0.7828], ["O", 0.0289, 0.4648, 0.9378], ["O", 0.1945, 0.5043, 0.7702], ["N", 0.1112, 0.8019, 0.7426], ["O", 0.7656, 0.9329, 0.9104], ["Si", 0.6449, 0.0751, 0.2591], ["Si", 0.3511, 0.1921, 0.5738], ["O", 0.3013, 0.6006, 0.4939], ["O", 0.9585, 0.9201, 0.29], ["Si", 0.6197, 0.7266, 0.514], ["O", 0.3707, 0.1261, 0.1883], ["Zr", 0.3247, 0.1283, 0.8674], ["Zr", 0.4262, 0.4794, 0.4708], ["O", 0.82, 0.4589, 0.3545], ["O", 0.3012, 0.805, 0.8971], ["O", 0.8516, 0.4659, 0.0904], ["O", 0.4784, 0.3283, 0.1595]]}, "structure_after_r2scan": {"lattice_angstrom": [[11.69, -0.023, 0.267], [-0.023, 10.837, 0.012], [0.267, 0.012, 11.847]], "sites_fractional": [["O", 0.6396, 0.9415, 0.2396], ["Si", 0.1111, 0.0158, 0.0499], ["O", 0.6064, 0.1842, 0.575], ["N", 0.3102, 0.8153, 0.4343], ["Si", 0.8933, 0.0629, 0.3124], ["O", 0.106, 0.8991, 0.9649], ["Si", 0.4838, 0.4772, 0.1858], ["O", 0.232, 0.0553, 0.3677], ["O", 0.7568, 0.7274, 0.4739], ["Zr", 0.8837, 0.7734, 0.324], ["O", 0.9114, 0.8072, 0.6806], ["Zr", 0.3807, 0.7232, 0.2921], ["O", 0.9815, 0.5921, 0.728], ["Zr", 0.3162, 0.3941, 0.7472], ["O", 0.762, 0.4806, 0.5663], ["O", 0.209, 0.1108, 0.0026], ["O", 0.0122, 0.134, 0.5823], ["Zr", 0.5776, 0.9986, 0.9272], ["Si", 0.4621, 0.193, 0.1242], ["O", 0.9699, 0.7799, 0.475], ["O", 0.4646, 0.4465, 0.6577], ["Si", 0.7676, 0.3965, 0.4521], ["Si", 0.9898, 0.7403, 0.7799], ["O", 0.5681, 0.8089, 0.8941], ["Zr", 0.7282, 0.7348, 0.8829], ["O", 0.4597, 0.1716, 0.9887], ["N", 0.4217, 0.2898, 0.4823], ["O", 0.2244, 0.2612, 0.6102], ["Si", 0.556, 0.2372, 0.4602], ["Si", 0.0481, 0.474, 0.7903], ["O", 0.1595, 0.927, 0.5504], ["O", 0.4695, 0.9394, 0.0505], ["O", 0.0145, 0.3187, 0.0989], ["O", 0.9791, 0.6333, 0.2769], ["O", 0.9759, 0.5374, 0.4851], ["Zr", 0.8701, 0.6423, 0.5837], ["O", 0.5239, 0.7463, 0.1735], ["Zr", 0.9901, 0.9294, 0.5673], ["O", 0.1579, 0.9934, 0.1764], ["Si", 0.6244, 0.795, 0.2488], ["O", 0.3717, 0.8081, 0.6742], ["Si", 0.7129, 0.2942, 0.9026], ["Zr", 0.4717, 0.9604, 0.6656], ["N", 0.6752, 0.3135, 0.7655], ["O", 0.7086, 0.6331, 0.0182], ["O", 0.1861, 0.2353, 0.2193], ["N", 0.639, 0.3978, 0.9845], ["Zr", 0.8684, 0.0637, 0.9337], ["Si", 0.2744, 0.9638, 0.4649], ["O", 0.5737, 0.1289, 0.3692], ["O", 0.9856, 0.1708, 0.2851], ["O", 0.407, 0.3919, 0.8885], ["O", 0.618, 0.0524, 0.749], ["Si", 0.6735, 0.1761, 0.6919], ["O", 0.9794, 0.0672, 0.0533], ["O", 0.3068, 0.7462, 0.1531], ["O", 0.5922, 0.1534, 0.151], ["O", 0.9734, 0.0711, 0.8045], ["O", 0.5642, 0.6093, 0.5395], ["O", 0.7781, 0.1247, 0.2633], ["N", 0.8795, 0.0281, 0.4538], ["O", 0.5608, 0.7693, 0.3754], ["O", 0.7015, 0.148, 0.9361], ["Si", 0.0557, 0.2825, 0.2245], ["O", 0.6341, 0.3615, 0.4274], ["O", 0.5906, 0.8551, 0.5822], ["Si", 0.9644, 0.5088, 0.3517], ["Zr", 0.2492, 0.7414, 0.5966], ["Si", 0.7052, 0.4987, 0.0767], ["N", 0.3643, 0.0445, 0.5483], ["O", 0.4611, 0.5425, 0.0555], ["O", 0.21, 0.2687, 0.8316], ["O", 0.4319, 0.9966, 0.8314], ["O", 0.0486, 0.4031, 0.3038], ["O", 0.855, 0.2917, 0.9372], ["Si", 0.5124, 0.4668, 0.9411], ["Zr", 0.0964, 0.1837, 0.7294], ["Si", 0.8821, 0.1544, 0.5393], ["Zr", 0.6241, 0.4984, 0.6945], ["O", 0.8449, 0.2776, 0.4763], ["O", 0.56, 0.5632, 0.8444], ["O", 0.8046, 0.1384, 0.655], ["O", 0.6238, 0.49, 0.1913], ["N", 0.4213, 0.537, 0.3059], ["O", 0.398, 0.2069, 0.7109], ["O", 0.9073, 0.7429, 0.8895], ["O", 0.7401, 0.6436, 0.7235], ["O", 0.7459, 0.7313, 0.2393], ["Si", 0.9323, 0.3877, 0.0141], ["Si", 0.1909, 0.8769, 0.8515], ["Si", 0.2366, 0.0973, 0.2364], ["Zr", 0.4174, 0.776, 0.0185], ["O", 0.0129, 0.3447, 0.7353], ["O", 0.2126, 0.0175, 0.7932], ["O", 0.0048, 0.4731, 0.9239], ["O", 0.1825, 0.5075, 0.7707], ["N", 0.1247, 0.788, 0.7541], ["O", 0.7541, 0.9228, 0.9305], ["Si", 0.646, 0.087, 0.2572], ["Si", 0.3484, 0.1972, 0.5803], ["O", 0.2974, 0.5691, 0.5475], ["O", 0.9222, 0.9316, 0.2523], ["Si", 0.6171, 0.7427, 0.4984], ["O", 0.3702, 0.1083, 0.1956], ["Zr", 0.3268, 0.1383, 0.8808], ["Zr", 0.4316, 0.487, 0.4798], ["O", 0.8284, 0.4661, 0.3456], ["O", 0.3002, 0.8089, 0.9053], ["O", 0.8368, 0.4587, 0.092], ["O", 0.4453, 0.3352, 0.1635]]}, "run_times": ["r²SCAN and HSE06 on the channel's crystal in our DFT code (8 atoms): 8 s on 16 vCPUs (Intel Xeon).", "melt, quench and vibrations of the glass with PET-MAD, 6 runs (110 atoms): 1,999 to 2,077 s each on 4 vCPUs (AMD EPYC).", "r²SCAN relaxation of the glass in our DFT code, 6 runs (110 atoms): 209 to 580 s each on 16 vCPUs (Intel Xeon).", "levels of the glass in our DFT code, once with HSE06 and twice with dielectric-dependent PBE0, 6 runs (110 atoms): 206 to 447 s each on 16 vCPUs (AMD EPYC, Intel Xeon).", "melt and quench of the insulator on the channel with PET-MAD, 10 runs (281 atoms): 1,031 to 1,779 s each on 16 vCPUs (AMD EPYC).", "r²SCAN relaxation of the stack in our DFT code, 10 runs (377 atoms): 197 to 498 s each on 16 vCPUs (AMD EPYC, Intel Xeon)."]}